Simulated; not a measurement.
{"formula": "C16H14CoN2O5", "space_group": "P-1", "property": "Bader charges", "method": {"name": "r²SCAN+rVV10, with Bader's analysis of the density", "program": "our DFT code", "known_error": "In our tests on over 100 crystals, our DFT code's and VASP's mean charges of an element differed by 0.01 e in the median, and by about 0.3 e at most, in perchlorates, where our DFT code's match a calculation with all the electrons."}, "notes": ["Sites are numbered by element in the order of the structure's list, and are given only where an element's atoms differ by 0.05 e or more.", "A Bader charge is not an oxidation state: in a salt it's usually smaller, and in an alloy it also counts how the atoms share the space.", "Our own script averages the atoms' charges, and gives any maximum of the density on a bond between two like atoms of a non-metal or metalloid to those atoms.", "The remaining notes are on the crystal's structure and ground state.", "Without a U, the gap in r²SCAN+rVV10 of a compound with moments on an open d shell can be several times too narrow.", "r²SCAN+rVV10 can choose the wrong magnetic order, or give one to a crystal that really has none."], "caution": "The crystal's structure or ground state is in some doubt; see the notes after the results.", "structure": {"cell": {"a": 7.391, "b": 10.174, "c": 10.158, "alpha": 97.11, "beta": 106.31, "gamma": 100.75}, "sites": [["N", "2i", 0.0169, 0.3139, 0.1402], ["N", "2i", 0.3935, 0.3935, 0.2798], ["H", "2i", 0.0176, 0.238, 0.801], ["H", "2i", 0.0875, 0.0955, 0.589], ["H", "2i", 0.1762, 0.0991, 0.9536], ["H", "2i", 0.1688, 0.4094, 0.5323], ["H", "2i", 0.2043, 0.8756, 0.5368], ["H", "2i", 0.2257, 0.8381, 0.9655], ["H", "2i", 0.2612, 0.1265, 0.756], ["H", "2i", 0.3098, 0.4292, 0.9316], ["H", "2i", 0.3272, 0.8352, 0.3346], ["H", "2i", 0.3612, 0.0274, 0.5395], ["H", "2i", 0.3434, 0.6521, 0.6401], ["H", "2i", 0.3875, 0.1146, 0.0589], ["H", "2i", 0.3529, 0.2303, 0.5535], ["H", "2i", 0.4453, 0.6823, 0.0147], ["Co", "2i", 0.2172, 0.1979, 0.2123], ["C", "2i", 0.0218, 0.4533, 0.8343], ["C", "2i", 0.028, 0.9535, 0.7146], ["C", "2i", 0.0687, 0.6872, 0.2201], ["C", "2i", 0.0908, 0.4491, 0.1877], ["C", "2i", 0.1709, 0.0467, 0.6677], ["C", "2i", 0.1701, 0.7291, 0.9304], ["C", "2i", 0.2196, 0.5018, 0.9109], ["C", "2i", 0.2606, 0.7279, 0.2944], ["C", "2i", 0.2929, 0.4919, 0.2631], ["C", "2i", 0.2935, 0.6397, 0.9581], ["C", "2i", 0.295, 0.9706, 0.6054], ["C", "2i", 0.3216, 0.4347, 0.5913], ["C", "2i", 0.3781, 0.6312, 0.3181], ["C", "2i", 0.4184, 0.57, 0.6508], ["C", "2i", 0.4236, 0.3342, 0.605], ["C", "2i", 0.451, 0.9318, 0.7161], ["O", "2i", 0.0079, 0.0082, 0.1729], ["O", "2i", 0.0613, 0.1618, 0.3591], ["O", "2i", 0.2843, 0.1652, 0.0262], ["O", "2i", 0.4226, 0.1147, 0.3265], ["O", "2i", 0.4452, 0.9454, 0.8388]], "relaxed_in": "r²SCAN+rVV10", "starting_structure": "a measured one from the Crystallography Open Database"}, "values": {"mean_charges_e": {"N": -1.33, "H": 0.16, "Co": 1.4, "C": 0.33, "O": -1.27}, "charges_of_unlike_sites_e": {"H1": 0.09, "H2": 0.06, "H3": 0.64, "H4": 0.08, "H5": 0.04, "H6": 0.13, "H7": 0.04, "H8": 0.08, "H9": 0.08, "H10": 0.05, "H11": 0.09, "H12": 0.64, "H13": 0.12, "H14": 0.1, "C1": 0.0, "C2": 1.66, "C3": -0.03, "C4": 0.51, "C5": 0.0, "C6": 0.58, "C7": -0.04, "C8": -0.03, "C9": 0.51, "C10": -0.02, "C11": -0.02, "C12": -0.02, "C13": -0.01, "C14": 0.57, "C15": -0.02, "C16": 1.7}, "mean_basin_volumes_Å3": {"N": 13.0, "H": 5.6, "Co": 9.6, "C": 9.4, "O": 16.4}}, "ground_state": {"method": "r²SCAN+rVV10", "program": "our DFT code", "energy_above_hull_meV_per_atom": 154, "magnetic_order": "antiferromagnetic", "kind_of_order_is_decided_in_this_method": false}, "notes_on_the_results": {"notes": ["The basins leave out 2% of the cell, where the density is under 0.001 electrons per bohr³.", "The remaining notes are on the crystal's structure and ground state.", "Its volume ends 6% smaller than in the measured structure from which it began. The calculation leaves out thermal and zero-point expansion.", "The magnetic order is undecided, since the lowest states are too close to rank with confidence."]}, "run_times": {"this_property": ["Our DFT code, r²SCAN+rVV10 single point with Bader charges (76 atoms, 60 k-points, spin-polarised): 5.0 min on 16 vCPUs (AMD EPYC)."]}}